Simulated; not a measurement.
{"formula": "In6Ga", "space_group": "C2/m", "property": "electric field gradients and quadrupole couplings", "method": {"name": "r²SCAN", "program": "dft", "known_error": "In our tests on 74 crystals, 83 quadrupole couplings of various elements lay typically 10% from the measured ones, and within 25% four times in five, though small ones can be far off."}, "notes": ["The gradients are for atoms at rest. Vzz is the tensor's principal value of largest size. A coupling is the size of eQVzz/h, for the isotope's tabulated quadrupole moment Q (Stone, IAEA, INDC(NDS)-0833, 2021). A site's number counts its element's sites in the structure's order.", "Spin–orbit coupling is left out, which can move the gradients at and beside In. In our tests it moved some heavy elements' by next to nothing, and Bi's in Bi₂Se₃ by over half."], "caution": "Some of these results are doubtful; see the notes after them.", "values": {"sites": {"In1": {"Vzz_1e21_V_per_m2": -8.43, "asymmetry": 0.23, "isotope": "115In", "quadrupole_coupling_size_MHz": 157, "highest_NQR_line_MHz": 26.1}, "In2": {"Vzz_1e21_V_per_m2": -6.56, "asymmetry": 0.57, "isotope": "115In", "quadrupole_coupling_size_MHz": 122, "highest_NQR_line_MHz": 19.9}, "In3": {"Vzz_1e21_V_per_m2": -5.99, "asymmetry": 0.79, "isotope": "115In", "quadrupole_coupling_size_MHz": 112, "highest_NQR_line_MHz": 17.7}, "Ga": {"Vzz_1e21_V_per_m2": -6.12, "asymmetry": 0.17, "Vzz_axis": "at 17° to its shortest bond (to In)", "isotope": "69Ga", "quadrupole_coupling_size_MHz": 25.3, "highest_NQR_line_MHz": 12.7}}}, "structure": {"cell": {"a": 10.078, "b": 5.559, "c": 8.967, "beta": 134.44}, "sites": [["In", "4i", 0.1386, 0, 0.4049], ["In", "4i", 0.2901, 0, 0.8459], ["In", "4i", 0.4125, 0, 0.2742], ["Ga", "2a", 0, 0, 0]], "relaxed_in": "r²SCAN", "starting_structure": "a calculated one from the Alexandria database"}, "ground_state": {"method": "r²SCAN", "program": "dft", "energy_above_hull_meV_per_atom": 27, "magnetic_order": "none"}, "notes_on_the_results": {"notes": ["By Löwdin's projections, Ga's p orbital along the axis of Vzz holds 0.73 electrons, and the two across it 0.59 each on average. These counts move charge from anions to cations, so they compare only between sites with like neighbours, and to about 0.03 electron. In our tests an imbalance of under 0.2 electron followed the gradient poorly.", "At In1, In2 and In3, a coarser mesh of k-points may change the gradient by up to a quarter, or by 0.04 × 10²¹ V/m² where it is small.", "The remaining notes are on the crystal's structure and ground state.", "The crystal's relaxation moved far from the starting structure."]}, "run_times": {"this_property": ["r²SCAN single point with electric field gradients, 2 runs (7 atoms): 15 s (1,120 k-points) and 20 s (2,160 k-points) on 16 vCPUs (AMD EPYC).", "r²SCAN single point (7 atoms, 480 k-points): 33 s on 4 vCPUs (AMD EPYC).", "Together these used 12 vCPU-minutes."]}}